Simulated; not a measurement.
{"material": "amorphous Si₃N₄ on InGaAs₂", "family": "amorphous insulators on silicon, germanium and other cubic channels", "design": {"channel": "InGaAs2", "host": "Si", "guest": "Si", "share": 0.4, "nitrogen": 1}, "what": "one periodic stack of amorphous Si₃N₄ and InGaAs₂(001), with two interfaces", "formula": "Ga24In24As40N116Si81", "method": "A stack is periodic, with two abrupt interfaces on InGaAs₂(001), and has no native oxide, interlayer, hydrogen or fixed charge. Both of the channel's faces end in Ga and In. The insulator has just enough extra anions to take the electrons of the faces' cut bonds. The channel is an unstrained, ordered cell of eight atoms, and not a random alloy. The insulator was melted and quenched between the faces by the learned potential PET-MAD, with every mass set to 25 u, under restraints that keep the channel whole, its back bonds free of anions, the anions apart and the film unpolarised. Then r²SCAN relaxed it for up to about eight steps at one k-point, with the channel's inner planes held, and lined up the two sides by the potentials at their atoms. The insulator's edges are medians over 4 cells of the glass alone, which PET-MAD quenched and r²SCAN relaxed. They are from PBE0 with 1/ε∞ of exact exchange, in one snapshot of PET-MAD's zero-point and 300 K vibrations. The channel's edges are HSE06's at r²SCAN's lattice, with the valence edge raised as spin–orbit coupling raises r²SCAN's. The code is our DFT code, but for the channel's lattice and spin–orbit shift and the glass's ε∞, which are VASP's.", "check_against_measurements": {"summary": "This method failed its check, against internal photoemission from one group on 12 channels and photoemission from seven groups on silicon. Between channels, a change in the insulator's conduction edge over the channel's valence edge was 0.68 eV off (root mean square), where 0.5 was allowed and predicting no change gives 0.70. A change of insulator was 0.69 eV off for electrons, against 0.64, and 0.87 for holes, against 0.92. Without silica, both were about twice as far off as predicting no change. Against internal photoemission, the conduction edges of insulators other than silica lay 0.5 eV too low on silicon, on average, and 0.5 eV too high on germanium. Barriers for holes were 0.7 eV too high on average, and Al₂O₃'s and HfO₂'s on silicon 0.9 to 2.3 eV too high. Nine of the alloy channels weren't compared, SiGe among them. The channel's gap, which the barrier for electrons subtracts, is unchecked, as are the density, the permittivity and the bonds.", "properties": {}}, "caveats": ["The potential feels no long-range field, and it sets where the ions near the interface end up, and so the interface's dipole. Melting eight pairs again in r²SCAN moved their mean barriers by up to 0.7 eV, and the standard errors leave that out.", "A stack has a gap if r²SCAN gives it over 0.3 eV at its one k-point. The others are averaged in, and the mean is unsound if they are the majority.", "By our own rule, a cell is partly crystallised if its cations' strongest Bragg peak is over half a perfect crystal's. Glassy ones have 0.15 to 0.4 of it, and some lie between.", "The hybrid's gaps of these glasses can miss those of real films by about 2 eV either way. Silica's is 9.9 eV against a measured 8.9 (Afanas'ev and Stesmans, 2000)."], "this_stack": {"electron_barrier_ev": null, "hole_barrier_ev": null, "r2scan_gap_at_one_k_point_ev": 0.05}, "mean_of_all_stacks": {"electron_barrier_ev": null, "hole_barrier_ev": null, "percent_with_a_gap": 40.0}, "partly_crystallised": false, "strongest_bragg_peak_of_the_cations": 0.174, "mean_atom_of_the_channel_faces": {"bonds_to_insulator_anions": 1.875, "bonds_to_insulator_cations": 0.188, "bonds_along_the_face": 0.0, "share_with_under_four_bonds": 0.25}, "largest_force_left_ev_angstrom": 0.561, "quench_ps": 13.8, "structure_from_learned_potential": {"lattice_angstrom": [[11.782, 0.0, 0.0], [0.0, 11.782, 0.0], [0.0, 0.0, 33.172]], "sites_fractional": [["Ga", 0.0416, 0.0433, 0.4327], ["In", 0.2438, 0.2611, 0.4545], ["Ga", 0.0055, 0.4951, 0.4456], ["In", 0.2056, 0.7191, 0.4518], ["Ga", 0.462, 0.9912, 0.4232], ["In", 0.7825, 0.2871, 0.4595], ["Ga", 0.5176, 0.4862, 0.4485], ["In", 0.7324, 0.7243, 0.4511], ["As", 0.12, 0.3743, 0.3984], ["As", 0.3701, 0.1495, 0.3938], ["As", 0.1173, 0.8707, 0.4014], ["As", 0.3771, 0.6197, 0.4065], ["As", 0.6269, 0.3635, 0.4035], ["As", 0.8781, 0.1378, 0.4037], ["As", 0.6159, 0.8697, 0.4011], ["As", 0.8849, 0.6282, 0.4038], ["Ga", 0.0013, 0.2536, 0.356], ["In", 0.2502, 0.9997, 0.3538], ["Ga", 0.9972, 0.7507, 0.3561], ["In", 0.252, 0.5022, 0.3563], ["Ga", 0.5059, 0.254, 0.354], ["In", 0.7512, 0.0021, 0.3572], ["Ga", 0.4939, 0.7419, 0.358], ["In", 0.7496, 0.5004, 0.3576], ["As", 0.1151, 0.125, 0.3108], ["As", 0.385, 0.375, 0.3108], ["As", 0.1151, 0.625, 0.3108], ["As", 0.385, 0.875, 0.3108], ["As", 0.6151, 0.125, 0.3108], ["As", 0.885, 0.375, 0.3108], ["As", 0.6151, 0.625, 0.3108], ["As", 0.885, 0.875, 0.3108], ["Ga", 0.0, 0.0, 0.2664], ["In", 0.25, 0.25, 0.2664], ["Ga", 0.0, 0.5, 0.2664], ["In", 0.25, 0.75, 0.2664], ["Ga", 0.5, 0.0, 0.2664], ["In", 0.75, 0.25, 0.2664], ["Ga", 0.5, 0.5, 0.2664], ["In", 0.75, 0.75, 0.2664], ["As", 0.1151, 0.375, 0.222], ["As", 0.385, 0.125, 0.222], ["As", 0.1151, 0.875, 0.222], ["As", 0.385, 0.625, 0.222], ["As", 0.6151, 0.375, 0.222], ["As", 0.885, 0.125, 0.222], ["As", 0.6151, 0.875, 0.222], ["As", 0.885, 0.625, 0.222], ["Ga", 0.0, 0.25, 0.1776], ["In", 0.25, 0.0, 0.1776], ["Ga", 0.0, 0.75, 0.1776], ["In", 0.25, 0.5, 0.1776], ["Ga", 0.5, 0.25, 0.1776], ["In", 0.75, 0.0, 0.1776], ["Ga", 0.5, 0.75, 0.1776], ["In", 0.75, 0.5, 0.1776], ["As", 0.1151, 0.125, 0.1332], ["As", 0.385, 0.375, 0.1332], ["As", 0.1151, 0.625, 0.1332], ["As", 0.385, 0.875, 0.1332], ["As", 0.6151, 0.125, 0.1332], ["As", 0.885, 0.375, 0.1332], ["As", 0.6151, 0.625, 0.1332], ["As", 0.885, 0.875, 0.1332], ["Ga", 0.0044, 0.992, 0.0884], ["In", 0.2563, 0.2465, 0.0883], ["Ga", 0.0003, 0.5048, 0.0864], ["In", 0.2561, 0.7459, 0.0905], ["Ga", 0.5108, 0.9963, 0.0868], ["In", 0.7429, 0.2551, 0.0883], ["Ga", 0.5094, 0.4905, 0.0904], ["In", 0.7644, 0.7366, 0.0872], ["As", 0.1322, 0.3921, 0.045], ["As", 0.399, 0.1317, 0.0432], ["As", 0.1186, 0.8563, 0.0447], ["As", 0.4085, 0.6284, 0.0517], ["As", 0.6117, 0.3756, 0.0391], ["As", 0.8864, 0.1288, 0.0497], ["As", 0.6368, 0.8696, 0.0455], ["As", 0.8945, 0.6211, 0.0353], ["Ga", 0.0463, 0.2215, 0.0177], ["In", 0.2529, 0.997, 0.0101], ["Ga", 0.9913, 0.7812, 0.9874], ["In", 0.2736, 0.5318, 0.0032], ["Ga", 0.4565, 0.2986, 0.9922], ["In", 0.7633, 0.0049, 0.9989], ["Ga", 0.545, 0.7145, 0.0041], ["In", 0.7585, 0.4846, 0.9902], ["Si", 0.0108, 0.8568, 0.8115], ["N", 0.5245, 0.9589, 0.822], ["Si", 0.1657, 0.9028, 0.6801], ["N", 0.5489, 0.5815, 0.5489], ["N", 0.6428, 0.6153, 0.9726], ["N", 0.5945, 0.2465, 0.6355], ["N", 0.8976, 0.9125, 0.9097], ["N", 0.2407, 0.0637, 0.5389], ["N", 0.7174, 0.2382, 0.9144], ["Si", 0.958, 0.0086, 0.9419], ["N", 0.5607, 0.5946, 0.6419], ["N", 0.7862, 0.6192, 0.676], ["N", 0.4528, 0.7998, 0.9645], ["N", 0.9512, 0.3255, 0.7215], ["N", 0.7082, 0.1186, 0.8076], ["N", 0.9875, 0.7335, 0.788], ["N", 0.3033, 0.0049, 0.8537], ["Si", 0.3561, 0.0658, 0.5011], ["Si", 0.7663, 0.7707, 0.5564], ["Si", 0.9776, 0.797, 0.8941], ["N", 0.6513, 0.7996, 0.9195], ["Si", 0.564, 0.0287, 0.8656], ["Si", 0.2811, 0.7515, 0.7534], ["Si", 0.3672, 0.9395, 0.8159], ["Si", 0.3534, 0.0147, 0.574], ["N", 0.896, 0.5394, 0.7403], ["N", 0.4927, 0.2149, 0.9447], ["N", 0.1703, 0.3606, 0.5014], ["N", 0.1458, 0.1089, 0.7409], ["N", 0.692, 0.7242, 0.6], ["N", 0.1184, 0.4135, 0.771], ["N", 0.6612, 0.2342, 0.5067], ["N", 0.0944, 0.9672, 0.7931], ["Si", 0.9478, 0.0536, 0.6495], ["N", 0.2041, 0.2542, 0.9216], ["N", 0.0117, 0.484, 0.661], ["Si", 0.2369, 0.3843, 0.9294], ["Si", 0.0286, 0.3452, 0.5132], ["N", 0.1864, 0.6352, 0.8742], ["Si", 0.9751, 0.4258, 0.7555], ["N", 0.2483, 0.0294, 0.6718], ["Si", 0.8833, 0.1985, 0.7212], ["Si", 0.4389, 0.4841, 0.5389], ["N", 0.7156, 0.3643, 0.8442], ["Si", 0.0979, 0.0958, 0.5182], ["N", 0.4338, 0.0673, 0.6146], ["N", 0.7008, 0.9946, 0.8835], ["Si", 0.3199, 0.5344, 0.6127], ["N", 0.9535, 0.7366, 0.6494], ["N", 0.666, 0.4969, 0.7419], ["Si", 0.643, 0.2445, 0.8259], ["N", 0.9272, 0.0918, 0.5999], ["Si", 0.8445, 0.0756, 0.8169], ["Si", 0.7792, 0.11, 0.8994], ["Si", 0.3554, 0.5815, 0.7107], ["N", 0.5683, 0.5255, 0.8093], ["N", 0.0392, 0.4688, 0.5481], ["N", 0.5808, 0.3052, 0.7848], ["Si", 0.3262, 0.6904, 0.5401], ["Si", 0.6697, 0.6844, 0.6542], ["N", 0.3042, 0.8126, 0.898], ["Si", 0.881, 0.656, 0.7738], ["Si", 0.4293, 0.4778, 0.9176], ["Si", 0.143, 0.626, 0.9252], ["N", 0.4166, 0.8443, 0.6467], ["N", 0.2531, 0.6544, 0.9573], ["N", 0.8794, 0.9349, 0.809], ["N", 0.4386, 0.9828, 0.5348], ["N", 0.0696, 0.8373, 0.583], ["N", 0.8274, 0.9616, 0.6467], ["Si", 0.4235, 0.3165, 0.7032], ["N", 0.2766, 0.9057, 0.5904], ["Si", 0.6891, 0.223, 0.5567], ["N", 0.9644, 0.2923, 0.9063], ["Si", 0.0731, 0.3414, 0.8152], ["N", 0.6787, 0.583, 0.8838], ["N", 0.6858, 0.0888, 0.5838], ["N", 0.0691, 0.6145, 0.5983], ["Si", 0.0693, 0.4665, 0.6088], ["N", 0.854, 0.1157, 0.9456], ["N", 0.0325, 0.7215, 0.9345], ["N", 0.0766, 0.8287, 0.8578], ["N", 0.1094, 0.4808, 0.9337], ["Si", 0.3883, 0.8687, 0.506], ["Si", 0.2175, 0.7702, 0.8556], ["N", 0.4252, 0.4449, 0.5893], ["N", 0.4457, 0.7417, 0.5148], ["Si", 0.5755, 0.6751, 0.5089], ["N", 0.07, 0.0715, 0.9138], ["Si", 0.2349, 0.4996, 0.7729], ["N", 0.029, 0.947, 0.672], ["N", 0.9001, 0.4979, 0.8776], ["N", 0.9822, 0.3285, 0.6167], ["Si", 0.4807, 0.8226, 0.6927], ["N", 0.1101, 0.5875, 0.4778], ["N", 0.575, 0.0024, 0.9725], ["Si", 0.0755, 0.7427, 0.6211], ["Si", 0.6151, 0.4723, 0.8572], ["N", 0.5603, 0.1791, 0.8632], ["Si", 0.219, 0.1612, 0.6997], ["Si", 0.5445, 0.436, 0.7648], ["N", 0.4068, 0.7231, 0.7224], ["N", 0.5429, 0.105, 0.7568], ["N", 0.4662, 0.6191, 0.917], ["N", 0.3852, 0.3203, 0.653], ["Si", 0.4655, 0.0753, 0.9482], ["Si", 0.9138, 0.5951, 0.6488], ["Si", 0.4204, 0.0688, 0.7362], ["Si", 0.5512, 0.8863, 0.9422], ["Si", 0.059, 0.1053, 0.7829], ["N", 0.8277, 0.9034, 0.5631], ["N", 0.9275, 0.3817, 0.4787], ["N", 0.3636, 0.4133, 0.964], ["N", 0.8046, 0.5666, 0.815], ["N", 0.7682, 0.3939, 0.6648], ["Si", 0.3872, 0.9886, 0.6567], ["N", 0.1631, 0.2895, 0.6787], ["N", 0.1116, 0.4149, 0.8562], ["N", 0.8836, 0.1258, 0.8621], ["Si", 0.0121, 0.3208, 0.6725], ["N", 0.5635, 0.3089, 0.7089], ["Si", 0.9388, 0.224, 0.5812], ["Si", 0.5604, 0.1344, 0.6037], ["N", 0.4808, 0.4039, 0.5002], ["N", 0.6861, 0.7638, 0.5149], ["Si", 0.0188, 0.4263, 0.8962], ["N", 0.338, 0.0023, 0.7709], ["Si", 0.1702, 0.9001, 0.5522], ["N", 0.306, 0.5509, 0.5275], ["Si", 0.961, 0.858, 0.5505], ["Si", 0.1821, 0.1314, 0.9418], ["Si", 0.8382, 0.3959, 0.6157], ["Si", 0.4812, 0.3298, 0.613], ["N", 0.602, 0.6077, 0.4659], ["N", 0.7385, 0.2046, 0.7158], ["N", 0.9317, 0.3666, 0.8018], ["N", 0.7393, 0.7072, 0.7655], ["Si", 0.3067, 0.7926, 0.6208], ["N", 0.3553, 0.1924, 0.7182], ["N", 0.9402, 0.9337, 0.9866], ["Si", 0.0178, 0.171, 0.8777], ["N", 0.8022, 0.2948, 0.5788], ["N", 0.2929, 0.8002, 0.8072], ["Si", 0.5748, 0.2633, 0.9061], ["Si", 0.6122, 0.6519, 0.9237], ["Si", 0.2316, 0.5048, 0.8556], ["N", 0.8594, 0.8514, 0.7199], ["N", 0.0154, 0.2127, 0.5377], ["Si", 0.9585, 0.5914, 0.564], ["Si", 0.1726, 0.5, 0.512], ["Si", 0.7175, 0.8101, 0.73], ["N", 0.462, 0.971, 0.7007], ["Si", 0.8477, 0.9506, 0.7577], ["N", 0.4095, 0.4472, 0.735], ["N", 0.6254, 0.7837, 0.6908], ["Si", 0.8043, 0.0071, 0.5971], ["N", 0.0491, 0.9574, 0.5254], ["Si", 0.1998, 0.9759, 0.7582], ["Si", 0.5138, 0.2657, 0.5103], ["N", 0.4813, 0.9787, 0.9057], ["N", 0.2093, 0.4314, 0.609], ["N", 0.5306, 0.2463, 0.5674], ["Si", 0.9099, 0.8603, 0.6717], ["N", 0.1383, 0.1257, 0.9908], ["N", 0.9521, 0.1719, 0.6771], ["N", 0.3098, 0.0373, 0.9443], ["N", 0.0754, 0.1953, 0.8254], ["Si", 0.6173, 0.2207, 0.7448], ["Si", 0.5882, 0.6236, 0.5943], ["N", 0.1295, 0.1211, 0.4694], ["N", 0.3054, 0.5045, 0.8141], ["N", 0.7007, 0.936, 0.7566], ["N", 0.5405, 0.4033, 0.8957], ["Si", 0.8128, 0.6121, 0.8667], ["N", 0.2495, 0.806, 0.5201], ["N", 0.3106, 0.4503, 0.8931], ["N", 0.4037, 0.1933, 0.4901], ["N", 0.2009, 0.8578, 0.7286], ["Si", 0.8425, 0.4289, 0.8337], ["Si", 0.7669, 0.8613, 0.8946], ["Si", 0.3647, 0.7197, 0.9338], ["Si", 0.8442, 0.275, 0.9383], ["Si", 0.7761, 0.504, 0.7066], ["Si", 0.2532, 0.3843, 0.6547], ["N", 0.3265, 0.6717, 0.5927], ["N", 0.239, 0.6127, 0.7422], ["N", 0.8616, 0.5344, 0.6011], ["N", 0.9094, 0.1028, 0.764], ["N", 0.1891, 0.7816, 0.6509], ["Si", 0.6823, 0.5847, 0.7837], ["N", 0.3084, 0.5288, 0.6652], ["Si", 0.6741, 0.2865, 0.6761], ["N", 0.8461, 0.7464, 0.8749], ["Si", 0.3317, 0.9558, 0.8983], ["Si", 0.615, 0.0152, 0.7859], ["N", 0.3629, 0.9539, 0.4654], ["N", 0.9038, 0.7148, 0.5448]]}, "structure_after_r2scan": {"lattice_angstrom": [[11.782, 0.0, 0.0], [0.0, 11.782, 0.0], [0.0, 0.0, 33.172]], "sites_fractional": [["Ga", 0.039, 0.042, 0.4319], ["In", 0.2409, 0.2603, 0.4535], ["Ga", 0.0024, 0.4949, 0.4438], ["In", 0.2027, 0.7205, 0.4511], ["Ga", 0.4602, 0.9921, 0.4226], ["In", 0.7781, 0.2873, 0.4583], ["Ga", 0.5144, 0.4865, 0.4477], ["In", 0.7287, 0.7254, 0.4494], ["As", 0.1181, 0.3736, 0.3971], ["As", 0.3685, 0.15, 0.3927], ["As", 0.1134, 0.8698, 0.4006], ["As", 0.3755, 0.6229, 0.4068], ["As", 0.6238, 0.3629, 0.4026], ["As", 0.8766, 0.1378, 0.403], ["As", 0.6139, 0.8706, 0.4003], ["As", 0.883, 0.6293, 0.4029], ["Ga", 0.0002, 0.2517, 0.3555], ["In", 0.248, 0.9979, 0.354], ["Ga", 0.9961, 0.7495, 0.3554], ["In", 0.2529, 0.5032, 0.3564], ["Ga", 0.5054, 0.2537, 0.3534], ["In", 0.7508, 0.0018, 0.357], ["Ga", 0.4924, 0.7419, 0.3578], ["In", 0.7485, 0.4998, 0.3575], ["As", 0.1151, 0.125, 0.3108], ["As", 0.385, 0.375, 0.3108], ["As", 0.1151, 0.625, 0.3108], ["As", 0.385, 0.875, 0.3108], ["As", 0.6151, 0.125, 0.3108], ["As", 0.885, 0.375, 0.3108], ["As", 0.6151, 0.625, 0.3108], ["As", 0.885, 0.875, 0.3108], ["Ga", 0.0, 0.0, 0.2664], ["In", 0.25, 0.25, 0.2664], ["Ga", 0.0, 0.5, 0.2664], ["In", 0.25, 0.75, 0.2664], ["Ga", 0.5, 0.0, 0.2664], ["In", 0.75, 0.25, 0.2664], ["Ga", 0.5, 0.5, 0.2664], ["In", 0.75, 0.75, 0.2664], ["As", 0.1151, 0.375, 0.222], ["As", 0.385, 0.125, 0.222], ["As", 0.1151, 0.875, 0.222], ["As", 0.385, 0.625, 0.222], ["As", 0.6151, 0.375, 0.222], ["As", 0.885, 0.125, 0.222], ["As", 0.6151, 0.875, 0.222], ["As", 0.885, 0.625, 0.222], ["Ga", 0.0, 0.25, 0.1776], ["In", 0.25, 0.0, 0.1776], ["Ga", 0.0, 0.75, 0.1776], ["In", 0.25, 0.5, 0.1776], ["Ga", 0.5, 0.25, 0.1776], ["In", 0.75, 0.0, 0.1776], ["Ga", 0.5, 0.75, 0.1776], ["In", 0.75, 0.5, 0.1776], ["As", 0.1151, 0.125, 0.1332], ["As", 0.385, 0.375, 0.1332], ["As", 0.1151, 0.625, 0.1332], ["As", 0.385, 0.875, 0.1332], ["As", 0.6151, 0.125, 0.1332], ["As", 0.885, 0.375, 0.1332], ["As", 0.6151, 0.625, 0.1332], ["As", 0.885, 0.875, 0.1332], ["Ga", 0.0022, 0.9941, 0.0894], ["In", 0.2517, 0.2502, 0.0876], ["Ga", 0.0009, 0.5008, 0.0855], ["In", 0.2517, 0.7495, 0.0903], ["Ga", 0.5047, 0.9979, 0.0862], ["In", 0.7409, 0.2565, 0.0881], ["Ga", 0.5086, 0.4914, 0.0897], ["In", 0.762, 0.7391, 0.087], ["As", 0.1265, 0.384, 0.04], ["As", 0.386, 0.1312, 0.0396], ["As", 0.1083, 0.8562, 0.0436], ["As", 0.4067, 0.6332, 0.0522], ["As", 0.6058, 0.3728, 0.0381], ["As", 0.8802, 0.1234, 0.049], ["As", 0.63, 0.8691, 0.0451], ["As", 0.891, 0.6203, 0.0351], ["Ga", 0.0353, 0.2118, 0.0122], ["In", 0.2373, 0.9948, 0.0057], ["Ga", 0.9808, 0.774, 0.9874], ["In", 0.2717, 0.5383, 0.0037], ["Ga", 0.4468, 0.3011, 0.9904], ["In", 0.7508, 0.0072, 0.9973], ["Ga", 0.5392, 0.7163, 0.0028], ["In", 0.7506, 0.4871, 0.9902], ["Si", 0.0026, 0.858, 0.8105], ["N", 0.5183, 0.9624, 0.8217], ["Si", 0.1585, 0.9045, 0.6787], ["N", 0.5433, 0.5817, 0.5469], ["N", 0.6357, 0.6168, 0.971], ["N", 0.5903, 0.2489, 0.6327], ["N", 0.8985, 0.921, 0.912], ["N", 0.24, 0.0722, 0.5367], ["N", 0.7133, 0.2408, 0.9141], ["Si", 0.9699, 0.0264, 0.9446], ["N", 0.5519, 0.5973, 0.6395], ["N", 0.7766, 0.6186, 0.6737], ["N", 0.4463, 0.8037, 0.9636], ["N", 0.944, 0.3265, 0.7202], ["N", 0.7012, 0.1231, 0.805], ["N", 0.9806, 0.736, 0.7859], ["N", 0.2955, 0.0083, 0.8522], ["Si", 0.3536, 0.0669, 0.4994], ["Si", 0.7608, 0.7714, 0.5547], ["Si", 0.9745, 0.8024, 0.8946], ["N", 0.6452, 0.8041, 0.9193], ["Si", 0.5596, 0.0322, 0.8654], ["Si", 0.2751, 0.7544, 0.7522], ["Si", 0.3612, 0.9425, 0.8151], ["Si", 0.3459, 0.0169, 0.5721], ["N", 0.8876, 0.5423, 0.7386], ["N", 0.4849, 0.2189, 0.9428], ["N", 0.1649, 0.3619, 0.4988], ["N", 0.1391, 0.1083, 0.739], ["N", 0.686, 0.7254, 0.5978], ["N", 0.1072, 0.4194, 0.7694], ["N", 0.6575, 0.2361, 0.505], ["N", 0.0847, 0.9684, 0.7911], ["Si", 0.9404, 0.0546, 0.6479], ["N", 0.2, 0.2634, 0.9387], ["N", 0.0027, 0.4844, 0.6592], ["Si", 0.2325, 0.3934, 0.9323], ["Si", 0.0234, 0.3454, 0.5113], ["N", 0.1815, 0.6369, 0.8734], ["Si", 0.9642, 0.4284, 0.7542], ["N", 0.2401, 0.0315, 0.6693], ["Si", 0.8768, 0.1988, 0.7197], ["Si", 0.4328, 0.4839, 0.5376], ["N", 0.7087, 0.3697, 0.843], ["Si", 0.097, 0.0968, 0.5171], ["N", 0.4267, 0.0689, 0.6127], ["N", 0.6973, 0.9976, 0.8834], ["Si", 0.3148, 0.5363, 0.612], ["N", 0.9451, 0.7366, 0.6475], ["N", 0.6583, 0.4992, 0.7406], ["Si", 0.6368, 0.2487, 0.8248], ["N", 0.9207, 0.0929, 0.598], ["Si", 0.8349, 0.076, 0.8156], ["Si", 0.7761, 0.1131, 0.8995], ["Si", 0.35, 0.5808, 0.7105], ["N", 0.5616, 0.528, 0.808], ["N", 0.0337, 0.4708, 0.5449], ["N", 0.5758, 0.3071, 0.783], ["Si", 0.323, 0.6896, 0.5383], ["Si", 0.661, 0.6856, 0.6529], ["N", 0.2996, 0.8151, 0.8964], ["Si", 0.8731, 0.6579, 0.7729], ["Si", 0.4242, 0.4817, 0.9167], ["Si", 0.1383, 0.6297, 0.9246], ["N", 0.4094, 0.8473, 0.6447], ["N", 0.2488, 0.6574, 0.9564], ["N", 0.8709, 0.9359, 0.8077], ["N", 0.4335, 0.9826, 0.5332], ["N", 0.0626, 0.8341, 0.5814], ["N", 0.8207, 0.9617, 0.6443], ["Si", 0.4182, 0.3184, 0.7023], ["N", 0.2697, 0.9061, 0.5875], ["Si", 0.6839, 0.2244, 0.5552], ["N", 0.9579, 0.2968, 0.9022], ["Si", 0.0637, 0.3463, 0.8136], ["N", 0.6728, 0.5906, 0.8819], ["N", 0.6796, 0.0893, 0.5814], ["N", 0.0638, 0.6146, 0.5962], ["Si", 0.0636, 0.4676, 0.6083], ["N", 0.8552, 0.1232, 0.945], ["N", 0.0289, 0.7253, 0.9341], ["N", 0.0697, 0.829, 0.8565], ["N", 0.104, 0.4855, 0.9322], ["Si", 0.3842, 0.869, 0.5045], ["Si", 0.2119, 0.7722, 0.8548], ["N", 0.4182, 0.445, 0.5876], ["N", 0.4412, 0.7412, 0.5119], ["Si", 0.5715, 0.675, 0.5073], ["N", 0.0687, 0.08, 0.905], ["Si", 0.2157, 0.5116, 0.7741], ["N", 0.0217, 0.9474, 0.6695], ["N", 0.8966, 0.5059, 0.8761], ["N", 0.9766, 0.3292, 0.6149], ["Si", 0.4726, 0.8253, 0.6912], ["N", 0.1079, 0.5868, 0.4747], ["N", 0.5723, 0.0085, 0.9704], ["Si", 0.0685, 0.7418, 0.6202], ["Si", 0.6089, 0.4776, 0.8566], ["N", 0.5565, 0.1822, 0.8624], ["Si", 0.2125, 0.1618, 0.6983], ["Si", 0.538, 0.4386, 0.764], ["N", 0.3995, 0.7251, 0.7207], ["N", 0.5358, 0.1056, 0.7554], ["N", 0.46, 0.6238, 0.9145], ["N", 0.3801, 0.3239, 0.652], ["Si", 0.459, 0.0797, 0.9476], ["Si", 0.9048, 0.5953, 0.6476], ["Si", 0.4132, 0.0709, 0.7352], ["Si", 0.5446, 0.8902, 0.9418], ["Si", 0.0504, 0.1063, 0.7804], ["N", 0.8221, 0.9047, 0.5608], ["N", 0.9245, 0.3796, 0.4755], ["N", 0.3633, 0.4245, 0.9635], ["N", 0.7979, 0.573, 0.8139], ["N", 0.7609, 0.3941, 0.663], ["Si", 0.3796, 0.9917, 0.6553], ["N", 0.1565, 0.2901, 0.6768], ["N", 0.1066, 0.4155, 0.855], ["N", 0.8732, 0.1293, 0.86], ["Si", 0.0059, 0.3213, 0.6714], ["N", 0.5574, 0.3035, 0.7067], ["Si", 0.9335, 0.225, 0.5794], ["Si", 0.554, 0.1354, 0.6018], ["N", 0.4751, 0.4038, 0.4986], ["N", 0.6816, 0.7645, 0.5127], ["Si", 0.0138, 0.4307, 0.895], ["N", 0.3315, 0.0034, 0.7696], ["Si", 0.1635, 0.8938, 0.5508], ["N", 0.3007, 0.5513, 0.5251], ["Si", 0.9551, 0.8581, 0.5492], ["Si", 0.1722, 0.131, 0.9374], ["Si", 0.8323, 0.3956, 0.6146], ["Si", 0.4741, 0.3311, 0.612], ["N", 0.6012, 0.6069, 0.4643], ["N", 0.733, 0.2033, 0.7137], ["N", 0.9224, 0.3731, 0.8009], ["N", 0.7316, 0.7087, 0.7633], ["Si", 0.3, 0.7943, 0.6191], ["N", 0.3486, 0.1932, 0.7161], ["N", 0.9144, 0.9212, 0.98], ["Si", 0.0065, 0.1761, 0.8727], ["N", 0.7977, 0.2961, 0.5765], ["N", 0.2857, 0.8034, 0.8058], ["Si", 0.5711, 0.267, 0.9053], ["Si", 0.6058, 0.656, 0.9225], ["Si", 0.2261, 0.5054, 0.8555], ["N", 0.8501, 0.8547, 0.7179], ["N", 0.0102, 0.2132, 0.5357], ["Si", 0.9525, 0.5913, 0.5626], ["Si", 0.1665, 0.501, 0.5106], ["Si", 0.7087, 0.8129, 0.7285], ["N", 0.4537, 0.9735, 0.6991], ["Si", 0.84, 0.9512, 0.7566], ["N", 0.4113, 0.4505, 0.7319], ["N", 0.6175, 0.7868, 0.6886], ["Si", 0.7981, 0.0081, 0.5952], ["N", 0.0469, 0.9572, 0.524], ["Si", 0.1931, 0.9762, 0.7576], ["Si", 0.5096, 0.2657, 0.5087], ["N", 0.4746, 0.9825, 0.905], ["N", 0.2038, 0.4332, 0.6079], ["N", 0.5248, 0.2469, 0.565], ["Si", 0.9026, 0.8609, 0.6701], ["N", 0.0858, 0.0902, 0.9793], ["N", 0.9448, 0.1736, 0.6751], ["N", 0.3004, 0.0407, 0.942], ["N", 0.065, 0.2, 0.8217], ["Si", 0.6123, 0.2201, 0.7437], ["Si", 0.5822, 0.6254, 0.5924], ["N", 0.1266, 0.1209, 0.4678], ["N", 0.2956, 0.5104, 0.8128], ["N", 0.6928, 0.9376, 0.7555], ["N", 0.5361, 0.4075, 0.8949], ["Si", 0.8079, 0.6198, 0.8659], ["N", 0.2447, 0.8043, 0.5176], ["N", 0.305, 0.4461, 0.8924], ["N", 0.4045, 0.1916, 0.4858], ["N", 0.1948, 0.8598, 0.7269], ["Si", 0.8357, 0.4349, 0.8337], ["Si", 0.7631, 0.8672, 0.8967], ["Si", 0.3594, 0.7232, 0.9326], ["Si", 0.8419, 0.2794, 0.9376], ["Si", 0.7675, 0.5059, 0.7057], ["Si", 0.2473, 0.3863, 0.6539], ["N", 0.3208, 0.673, 0.5909], ["N", 0.2319, 0.616, 0.7407], ["N", 0.8561, 0.5338, 0.5992], ["N", 0.9021, 0.102, 0.7616], ["N", 0.1822, 0.784, 0.6489], ["Si", 0.6747, 0.5877, 0.7826], ["N", 0.3014, 0.5312, 0.6643], ["Si", 0.668, 0.2853, 0.6747], ["N", 0.8419, 0.7548, 0.8756], ["Si", 0.326, 0.9582, 0.8966], ["Si", 0.6077, 0.0176, 0.7851], ["N", 0.3585, 0.9536, 0.4635], ["N", 0.8979, 0.715, 0.5427]]}, "definitions": "The barrier for holes is the channel's valence edge less the insulator's, and that for electrons is the insulator's conduction edge less the channel's. By our own rule, the glass's valence edge passes over one filled level for every 20 anions, which in oxides usually puts it 0.2 to 0.7 eV under the highest, and with nitrogen can put it further. Its conduction edge passes over up to as many empty levels that are spread over fewer than ten atoms.", "notes_on_the_results": {"why_null": "Most of this design's stacks have no gap, so charge can cross their interfaces and pin the line-up. The mean barriers are left null, as are those of each stack with no gap."}, "run_times": ["r²SCAN and HSE06 on the channel's crystal in our DFT code (8 atoms): 279 s on 16 vCPUs (AMD EPYC).", "melt, quench and vibrations of the glass with PET-MAD, 6 runs (133 atoms): 1,193 to 2,616 s each on 4 vCPUs (AMD EPYC, Intel Xeon).", "r²SCAN relaxation of the glass in our DFT code, 4 runs (133 atoms): 79 to 290 s each on 16 vCPUs (AMD EPYC, Intel Xeon).", "levels of the glass in our DFT code, once with HSE06 and twice with dielectric-dependent PBE0, 4 runs (133 atoms): 159 to 554 s each on 16 vCPUs (AMD EPYC).", "r²SCAN relaxation of the glass in our DFT code, with no result, 2 runs: 426 to 489 s each on 16 vCPUs (AMD EPYC, Intel Xeon).", "melt and quench of the insulator on the channel with PET-MAD, 10 runs (285 atoms): 1,355 to 1,627 s each on 16 vCPUs (AMD EPYC).", "r²SCAN relaxation of the stack in our DFT code, 10 runs (285 atoms): 301 to 610 s each on 16 vCPUs (AMD EPYC, Intel Xeon)."]}